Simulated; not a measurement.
{"formula": "Zn2TaN3", "space_group": "Cmc2_1", "property": "Bader charges", "method": {"name": "r²SCAN, with Bader's analysis of the density", "program": "our DFT code", "known_error": "In our tests on over 100 crystals, our DFT code's and VASP's mean charges of an element differed by 0.01 e in the median, and by about 0.3 e at most, in perchlorates, where our DFT code's match a calculation with all the electrons."}, "notes": ["Sites are numbered by element in the order of the structure's list, and are given only where an element's atoms differ by 0.05 e or more.", "A Bader charge is not an oxidation state: in a salt it's usually smaller, and in an alloy it also counts how the atoms share the space.", "Our own script averages the atoms' charges, and gives any maximum of the density on a bond between two like atoms of a non-metal or metalloid to those atoms.", "The values leave out spin–orbit coupling.", "The remaining notes are on the crystal's structure and ground state.", "The gap in r²SCAN is typically 20 to 30% too narrow, by our tests."], "values": {"mean_charges_e": {"Zn": 1.14, "Ta": 2.49, "N": -1.59}, "charges_of_unlike_sites_e": {"N1": -1.64, "N2": -1.56}, "mean_basin_volumes_Å3": {"Zn": 10.8, "Ta": 11.7, "N": 14.1}}, "structure": {"cell": {"a": 9.797, "b": 5.733, "c": 5.377}, "sites": [["Zn", "8b", 0.172, 0.1617, 0], ["Ta", "4a", 0, 0.3299, 0.4903], ["N", "4a", 0, 0.3462, 0.8588], ["N", "8b", 0.1596, 0.1699, 0.3776]], "relaxed_in": "r²SCAN", "starting_structure": "a calculated one from the Materials Project"}, "ground_state": {"method": "r²SCAN", "program": "our DFT code", "energy_above_hull_meV_per_atom": 0, "magnetic_order": "none"}, "run_times": {"this_property": ["Our DFT code, r²SCAN single point with Bader charges (12 atoms, 256 k-points): 35 s on 4 vCPUs (Intel Xeon)."]}}